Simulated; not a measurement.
{"series": "cyclo[CH(O)CHCH2CH2CHCH]* → chd* + O* (chd is 1,3-cyclohexadiene, C6H8), on the clean faces of conductors", "what_changes": "the face", "about": "These values are gathered from the members' own records, and the series may have further members that aren't given here. A pair of members is compared in the methods that have both. The methods disagree on it if two put it in opposite orders, each by more than any stated margin, and it's otherwise too close to tell if one is within that margin. Signs are counted likewise. A percentage is null where the mean size is within the margin. Agreement between methods doesn't show that they're right.", "quantities": [{"quantity": "the reaction's energy, in eV", "methods_and_checks": ["Plane-wave PAW DFT. rev-vdW-DF2 made the structures and vibrations, from starts that learned potentials proposed, and r²SCAN+rVV10, optB88-vdW and RPBE are single points on those structures. optB88-vdW is close kin to rev-vdW-DF2, so their agreement shows little, and RPBE has no dispersion, so it binds large fragments too weakly. A star marks what is adsorbed. Each fragment is alone in its cell on a clean face, where a film that grows is crowded and rough. Energies are electronic, with no zero-point energy unless they say so. Against 9 binding energies of H, O and small molecules on Ru, Rh and Ir, derived from measurements, the mean absolute error was 0.33 eV (29% of the mean size) in rev-vdW-DF2, 0.49 (43%) in r²SCAN+rVV10, 0.33 (29%) in optB88-vdW and 0.29 (25%) in RPBE. In rev-vdW-DF2, all of them were too strong. RPBE's error is mostly that of NH₃ and two alkanes, which it binds too weakly or not at all. In rev-vdW-DF2, 7 differences between them of over 0.2 eV (0.61 on average) were 25% off, and 100% had the right sign. So rev-vdW-DF2 missed our pass mark (0.2 eV and 25%, with differences under 50% off and 85% right in sign). Trends between faces are barely tested. No measured case had a halogen, a precursor or a large ligand, or was on Mo or a compound."], "members": [{"member": "Ir(100)", "rev-vdW-DF2": -0.45, "r²SCAN+rVV10": -0.4, "optB88-vdW": -0.42, "RPBE": -0.51}, {"member": "Ir(111)", "rev-vdW-DF2": -0.55, "r²SCAN+rVV10": -0.56, "optB88-vdW": -0.52, "RPBE": -0.51}, {"member": "Ir(211)", "rev-vdW-DF2": -1.53, "r²SCAN+rVV10": -1.64, "optB88-vdW": -1.51, "RPBE": -1.63}, {"member": "Rh(100)", "rev-vdW-DF2": -0.63, "r²SCAN+rVV10": -0.7, "optB88-vdW": -0.6, "RPBE": -0.59}, {"member": "Rh(211)", "rev-vdW-DF2": -1.4, "r²SCAN+rVV10": -1.41, "optB88-vdW": -1.41, "RPBE": -1.62}], "agreement": {"margin": 0.05, "all methods but RPBE": {"on_each_member's_sign": {"agree": 5, "disagree": 0}, "on_each_pair's_order": {"agree": 10, "disagree": 0}}, "all methods": {"on_each_member's_sign": {"agree": 5, "disagree": 0}, "on_each_pair's_order": {"agree": 8, "disagree": 0, "too_close_to_tell": 2}}, "r²SCAN+rVV10 against rev-vdW-DF2": {"on_each_member's_sign": {"agree": 5, "disagree": 0}, "on_each_pair's_order": {"agree": 10, "disagree": 0}, "mean_difference": -0.03, "mean_absolute_difference_as_percent_of_the_mean_size": 5.5, "mean_absolute_difference_in_changes_between_members_as_percent_of_their_mean_size": 12.6}, "optB88-vdW against rev-vdW-DF2": {"on_each_member's_sign": {"agree": 5, "disagree": 0}, "on_each_pair's_order": {"agree": 10, "disagree": 0}, "mean_difference": 0.02, "mean_absolute_difference_as_percent_of_the_mean_size": 2.6, "mean_absolute_difference_in_changes_between_members_as_percent_of_their_mean_size": 3.0}, "RPBE against rev-vdW-DF2": {"on_each_member's_sign": {"agree": 5, "disagree": 0}, "on_each_pair's_order": {"agree": 8, "disagree": 0, "too_close_to_tell": 2}, "mean_difference": -0.06, "mean_absolute_difference_as_percent_of_the_mean_size": 10.1, "mean_absolute_difference_in_changes_between_members_as_percent_of_their_mean_size": 21.9}}}, {"quantity": "the barrier, as the rise from the reactants to the highest of them, the top and the products, in eV", "methods_and_checks": ["Plane-wave PAW DFT. rev-vdW-DF2 made the structures and vibrations, from starts that learned potentials proposed, and r²SCAN+rVV10, optB88-vdW and RPBE are single points on those structures. optB88-vdW is close kin to rev-vdW-DF2, so their agreement shows little, and RPBE has no dispersion, so it binds large fragments too weakly. A star marks what is adsorbed. Each fragment is alone in its cell on a clean face, where a film that grows is crowded and rough. Energies are electronic, with no zero-point energy unless they say so. Against 15 barriers of small molecules on Ru, Rh, Ir and NiAl, derived from measurements (three are those of functionals that match molecular beams, one of them RPBE), the mean absolute error was 0.41 eV (46% of the mean size) in rev-vdW-DF2, 0.50 (55%) in r²SCAN+rVV10, 0.35 (39%) in optB88-vdW and 0.16 (18%) in RPBE. On average rev-vdW-DF2 put the 7 from the gas 0.56 eV (77%) too low, the 5 splittings on the surface 0.29 eV (31%) too low and the 3 recombinations 0.28 eV (22%) too high. In rev-vdW-DF2, 29 differences between them of over 0.2 eV (0.87 on average) were 58% off, and 86% had the right sign. So rev-vdW-DF2 missed our pass mark (0.2 eV and 25%, with differences under 50% off and 85% right in sign). RPBE met it. Trends between faces are barely tested. No measured case had a halogen, a precursor or a large ligand, or was on Mo or a silicide."], "members": [{"member": "Ir(100)", "rev-vdW-DF2": 0.91, "r²SCAN+rVV10": 1.03, "optB88-vdW": 0.92, "RPBE": 0.98}, {"member": "Ir(111)", "rev-vdW-DF2": 1.02, "r²SCAN+rVV10": 1.12, "optB88-vdW": 0.99, "RPBE": 1.07}, {"member": "Ir(211)", "rev-vdW-DF2": 0.92, "r²SCAN+rVV10": 0.89, "optB88-vdW": 0.95, "RPBE": 1.18}, {"member": "Rh(100)", "rev-vdW-DF2": 0.87, "r²SCAN+rVV10": 0.97, "optB88-vdW": 0.84, "RPBE": 0.89}, {"member": "Rh(211)", "rev-vdW-DF2": 0.41, "r²SCAN+rVV10": 0.41, "optB88-vdW": 0.4, "RPBE": 0.51}], "agreement": {"margin": 0.05, "all methods but RPBE": {"on_each_member's_sign": {"agree": 5, "disagree": 0}, "on_each_pair's_order": {"agree": 6, "disagree": 1, "too_close_to_tell": 3}}, "all methods": {"on_each_member's_sign": {"agree": 5, "disagree": 0}, "on_each_pair's_order": {"agree": 6, "disagree": 3, "too_close_to_tell": 1}}, "r²SCAN+rVV10 against rev-vdW-DF2": {"on_each_member's_sign": {"agree": 5, "disagree": 0}, "on_each_pair's_order": {"agree": 7, "disagree": 0, "too_close_to_tell": 3}, "mean_difference": 0.058, "mean_absolute_difference_as_percent_of_the_mean_size": 8.5, "mean_absolute_difference_in_changes_between_members_as_percent_of_their_mean_size": 31.5}, "optB88-vdW against rev-vdW-DF2": {"on_each_member's_sign": {"agree": 5, "disagree": 0}, "on_each_pair's_order": {"agree": 6, "disagree": 0, "too_close_to_tell": 4}, "mean_difference": -0.006, "mean_absolute_difference_as_percent_of_the_mean_size": 2.7, "mean_absolute_difference_in_changes_between_members_as_percent_of_their_mean_size": 12.6}, "RPBE against rev-vdW-DF2": {"on_each_member's_sign": {"agree": 5, "disagree": 0}, "on_each_pair's_order": {"agree": 6, "disagree": 1, "too_close_to_tell": 3}, "mean_difference": 0.1, "mean_absolute_difference_as_percent_of_the_mean_size": 12.1, "mean_absolute_difference_in_changes_between_members_as_percent_of_their_mean_size": 41.7}}}]}